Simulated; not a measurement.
{"formula": "Ca3Cu2O5", "space_group": "Immm", "property": "infrared spectrum", "method": {"name": "PBEsol+U (U = 7 eV on Cu), from the harmonic vibrations at Γ and the Born charges", "program": "dft", "known_error": "In our tests of r²SCAN on 200 measured infrared and Raman lines of 41 crystals, half of the frequencies were within 1.6% and nine in ten within 7%, soft ones worst, but no intensity was compared with a measurement; none of those tests was in PBEsol+U."}, "notes": ["By symmetry, the optical modes are 4Ag + 4B2g + 4B3g, seen in Raman spectra alone; and 5B1u + 5B2u + 5B3u, seen in infrared spectra alone.", "The magnetic order has less symmetry than the atoms, and the modes are averaged over its domains, so any splitting that it causes is left out.", "The lines are at their harmonic, transverse frequencies. Stability away from Γ wasn't calculated. Only some are described one by one, mostly the strongest. Intensities are areas, averaged over directions and for a mole of the formula as it's written. A relative one has the largest as 100. Brackets give the direction of the field that is absorbed. Only the main shares of the kinetic energy are given. A line with no motion named may still stretch bonds.", "The remaining notes are on the crystal's structure and ground state.", "r²SCAN can choose the wrong magnetic order, or give one to a crystal that really has none."], "caution": "Some of these results are doubtful; see the notes after them.", "structure": {"cell": {"a": 3.215, "b": 3.803, "c": 19.792}, "sites": [["Ca", "2a", 0, 0, 0], ["Ca", "4i", 0, 0, 0.1879], ["Cu", "4i", 0, 0, 0.4024], ["O", "2c", 0.5, 0.5, 0], ["O", "4i", 0, 0, 0.3046], ["O", "4j", 0.5, 0, 0.0962]], "relaxed_in": "r²SCAN", "starting_structure": "a calculated one, made by putting other elements into a structure from the Materials Project or the Crystallography Open Database and relaxing it with the learned potential PET-OMat"}, "values": {"infrared_active_lines": 15, "strongest_line_cm-1": 509, "its_intensity_km_per_mol": 1513, "total_intensity_km_per_mol": 6327, "highest_polar_longitudinal_frequency_cm-1": 682, "lines": [{"frequency_cm-1": 68, "symmetry": "B3u (∥ a)", "relative_intensity": 0, "raman_active": false, "kinetic_energy": "O 68%, Ca 31%"}, {"frequency_cm-1": 141, "symmetry": "B3u (∥ a)", "relative_intensity": 12, "raman_active": false, "kinetic_energy": "O 73%, Ca 26%"}, {"frequency_cm-1": 206, "symmetry": "B2u (∥ b)", "relative_intensity": 31, "raman_active": false, "kinetic_energy": "Ca 66%, Cu 24%"}, {"frequency_cm-1": 234, "symmetry": "B1u (∥ c)", "relative_intensity": 12, "raman_active": false, "kinetic_energy": "Ca 79%, Cu 16%"}, {"frequency_cm-1": 252, "symmetry": "B3u (∥ a)", "relative_intensity": 70, "raman_active": false, "kinetic_energy": "O 76%, Ca 16%"}, {"frequency_cm-1": 252, "symmetry": "B1u (∥ c)", "relative_intensity": 9, "raman_active": false, "kinetic_energy": "Ca 73%, Cu 18%"}, {"frequency_cm-1": 305, "symmetry": "B2u (∥ b)", "relative_intensity": 43, "raman_active": false, "kinetic_energy": "O 81%, Cu 19%"}, {"frequency_cm-1": 342, "symmetry": "B1u (∥ c)", "relative_intensity": 38, "raman_active": false, "kinetic_energy": "O 84%"}, {"frequency_cm-1": 509, "symmetry": "B1u (∥ c)", "relative_intensity": 100, "raman_active": false, "kinetic_energy": "O 88%", "motion": "stretches Cu–O"}, {"frequency_cm-1": 637, "symmetry": "B2u (∥ b)", "relative_intensity": 84, "raman_active": false, "kinetic_energy": "O 85%", "motion": "stretches Cu–O"}], "all_absorbing_lines_cm-1": [68, 141, 154, 163, 173, 206, 234, 252, 252, 278, 305, 342, 509, 587, 637], "their_relative_intensities": [0, 12, 2, 2, 2, 31, 12, 70, 9, 4, 43, 38, 100, 8, 84]}, "ground_state": {"method": "r²SCAN", "program": "dft", "energy_above_hull_meV_per_atom": 4, "magnetic_order": "antiferromagnetic"}, "notes_on_the_results": {"notes": ["Perturbation theory here doesn't take r²SCAN with spin, so the crystal was relaxed again in PBEsol+U, with a U of 7 eV on Cu. These results are for that crystal, and the structure that is given is the one from which it began. The new cell is 0.8% smaller, and its gap on the k-mesh is 1.08 eV.", "The second strongest line, at 637 cm⁻¹, is 84% as strong as the strongest, so a small error could make them change places.", "The Born charges, as means over directions and each element's atoms, are 2.48 for Ca, 1.61 for Cu and −2.13 for O.", "The remaining notes are on the crystal's structure and ground state.", "Without a U, the gap in r²SCAN of a compound with moments on an open d shell can be several times too narrow."]}, "run_times": {"this_property": ["PBEsol+U single point, 4 runs (20 atoms, spin-polarised): from 7 s (36 k-points, light settings) to 16 s (48 k-points) on 4 vCPUs (AMD EPYC), summing to 46 s.", "PBEsol+U single point (20 atoms, 160 k-points, spin-polarised): 34 s on 16 vCPUs (Intel Xeon).", "PBEsol+U search for the lowest filling of the orbitals, 2 runs (20 atoms, 12 k-points, spin-polarised, light settings): 4 to 6 s each on 4 vCPUs (AMD EPYC).", "PBEsol+U relaxation (20 atoms, 48 k-points, spin-polarised, 6 steps): 27 s on 16 vCPUs (AMD EPYC).", "PBEsol+U single point with band energies, 4 runs (20 atoms, 160 k-points, spin-polarised): from 12 s (bands at 17 k-points) to 69 s (bands at 64 k-points) on 16 vCPUs, summing to 2.4 min.", "PBEsol+U DFPT Γ-point phonons, permittivity and Born charges with their ground state (20 atoms, 100 k-points, 448-point k-mesh for the field's response in a reduced basis, spin-polarised): 27 min on 32 vCPUs (AMD EPYC).", "Together these used 15 vCPU-hours."]}}